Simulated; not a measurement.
{"formula": "SrAg2GeS4", "space_group": "I222", "property": "relaxed structure and formation energy", "method": {"name": "r²SCAN", "program": "dft", "known_error": "On compounds other than oxides and halides in our tests, it missed measured formation enthalpies by 0.06 eV per atom and volumes by 1.6% on average. Its competing phases and elements may have used any of our builds. Put on one zero, their energies agreed within 0.13 meV per atom in nine of ten, but about one magnetic run in fifty ended in another state."}, "notes": ["A learned potential took the relaxation's first steps, and DFT finished it. No distortion of lower symmetry was looked for, except any that an order of spins or orbitals brings, so the crystal may be unstable against one.", "The hull is built from a list of measured and predicted phases of these elements, in the same method. Most of those were relaxed by a learned potential and then loosely by DFT, which in a few left the potential's cell as it was.", "In our tests the cohesive energies of 22 transition metals missed by 0.4 eV per atom on average, and a compound carries its elements' errors in proportion.", "Our list of phases has no other structure of this formula, so none was compared.", "r²SCAN puts Cu's and Ag's filled d levels too high, so such a compound's gap is typically 0.6 to 1.1 eV too narrow, and can close."], "structure": {"cell": {"a": 6.799, "b": 6.93, "c": 7.682}, "sites": [["Ag", "4i", 0, 0, 0.3013], ["Sr", "2b", 0.5, 0, 0], ["Ge", "2d", 0, 0.5, 0], ["S", "8k", 0.189, 0.3126, 0.8355]], "relaxed_in": "r²SCAN", "before_relaxation": {"source": "a calculated one, made by putting other elements into a structure from the Materials Project or the Crystallography Open Database and relaxing it with the learned potential PET-OMat", "space_group": "I222", "cell": {"a": 6.822, "b": 6.975, "c": 7.799}, "sites": [["Ag", "4i", 0, 0, 0.3059], ["Sr", "2b", 0.5, 0, 0], ["Ge", "2d", 0, 0.5, 0], ["S", "8k", 0.1907, 0.3139, 0.8345]]}}, "values": {"formation_energy_eV_per_atom": -0.885, "energy_above_hull_meV_per_atom": 0, "cohesive_energy_eV_per_atom": 3.79, "band_gap_eV": 0.85, "gap_is_direct": false, "least_direct_gap_eV": 1.01, "density_g_per_cm3": 4.63, "volume_Å3_per_atom": 22.62, "magnetic_order": "none", "dimensions_of_bonding": 3, "is_polar": false, "nearest_neighbours_Å": {"Ge–S": 2.22, "Ag–S": 2.5, "Sr–S": 3.16}, "neighbours": {"Ag": "4 S (2 at 2.50 and 2 at 2.73 Å) and 1 Ag at 3.05 Å [AgS₄, with angles of 92, 93, 135 and 168°]", "Sr": "8 S (4 at 3.16 and 4 at 3.28 Å) [SrS₈ triangular dodecahedron]", "Ge": "4 S at 2.22 Å [GeS₄ tetrahedron]", "S": "1 Ge at 2.22 Å, 2 Ag at 2.50 and 2.73 Å and 2 Sr at 3.16 and 3.28 Å"}, "shortest_distances_of_other_pairs_Å": {"Ag–Ge": 3.73, "Ag–Sr": 3.79, "Sr–Ge": 3.84}, "lowest_mixture_of_other_formulas": [{"formula": "Sr2GeS4", "space_group": "Ama2", "share_of_atoms": 0.438, "formation_energy_eV_per_atom": -1.637, "structure_is_by_analogy": true}, {"formula": "Ag8GeS6", "space_group": "Pna2_1", "share_of_atoms": 0.312, "formation_energy_eV_per_atom": -0.225, "structure_is_from": "the Materials Project"}, {"formula": "Ag2GeS3", "space_group": "Cc", "share_of_atoms": 0.25, "formation_energy_eV_per_atom": -0.301, "structure_is_from": "our own calculations"}], "energy_above_that_mixture_meV_per_atom": -23}, "measured": ["Measured on Ag2SrGeS4 (tetragonal): band gap 1.73 eV.", "Measured on Ag2SrGeS4 (tetragonal, I-42m): density 4.688 g/cm³ (calculated from X-ray cell)."], "notes_on_the_results": {"notes": ["Through its 4 S, Ag shares edges with 4 Sr, and corners with 4 Ag (Ag–S–Ag 140°) and 4 Ge. Through its 8 S, Sr shares edges with 8 Ag and 2 Ge, and corners with 8 Sr and 4 Ge. Through its 4 S, Ge shares edges with 2 Sr, and corners with 8 Ag and 4 Sr.", "The formation energy is relative to fcc Ag, fcc Sr (ferromagnetic in r²SCAN, unlike the real metal; the moments lower that metal by about 8 meV per Sr atom), diamond Ge and orthorhombic S₈.", "The relaxed crystal is itself among the listed phases, one from OQMD.", "No moments survive from a start with parallel spins.", "The band gap is indirect, from the zone-boundary point k = (0, 0, 1) to Γ. The least direct gap lies at the zone-boundary point k = (0, 0, 1). Here k is in the reciprocal axes of the conventional cell."]}, "run_times": {"relaxation_and_ground_state": ["r²SCAN single point, 2 runs (8 atoms): 16 s (4×4×4 k-mesh, spin-polarised) and 16 s (6×6×6 k-mesh) on 4 vCPUs (AMD EPYC).", "r²SCAN relaxation (8 atoms, 108 k-points, 6 steps): 17 s on 4 vCPUs (AMD EPYC).", "r²SCAN single point with band energies (8 atoms, 5×5×5 k-mesh, bands at 153 k-points): 16 s on 16 vCPUs (AMD EPYC).", "r²SCAN single point with band energies (8 atoms, 5×5×5 k-mesh, bands at 17 k-points): 14 s on 4 vCPUs (AMD EPYC).", "Together these used 8.5 vCPU-minutes."]}}